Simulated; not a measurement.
{"material": "amorphous SiO₂/largely crystalline HfO₂ with an oxide layer of 50% W and 50% Yb, at 10.9×10¹⁴ cations/cm²", "family": "thinner and thicker dipole layers between amorphous silica and largely crystalline hafnia", "design": {"dopant": "Yb", "codopant": "W", "share": 50, "cations": 12}, "added_cations_1e14_per_cm2": {"W": 5.44, "Yb": 5.44}, "method": "Learned potentials made this structure. NEP89 quenched the two films, and PET-MAD relaxed them, and then, with every mass set to 25 u, melted the middle of the stack at 5000 K, held it at 3200 K for 4.5 ps, cooled it to 1400 K in 9 ps and then to 100 K, and relaxed it. r²SCAN in VASP at 420 eV (PAW, Γ point, dipole correction) then relaxed it for up to 12 steps, towards 0.12 eV/Å. Atoms tagged 0 stayed where the potentials put them, and those tagged 2 moved as one body. A threshold shift is the vacuum step of a blank, which is the same stack with a layer of HfO₂, less this stack's. The learned potential is poor for open 4f shells, so it melted Lu in place of Yb, and only the DFT relaxation tells the two apart. There Yb is trivalent, with its 4f electrons held in the core, so their levels are left out of the gap. Our DFT code has no PAW file of Eu, Gd or Yb with 4f in the core, so VASP calculated these cells. The undoped ones are our DFT code's. The blank's layer has as many cations as this one. What HSE06 adds to the blank is taken from a blank with eight. No cell was tested for whether bonds still join the silica to the hafnia.", "check_against_measurements": "At this dose the method failed its check. With La, Al and Y, mean shifts from the blank were 0.37 V off, where predicting no shift gives 0.29, though the three came out in the measured order. From the stack with no layer, which wasn't the check's zero, they were 0.20 V off. The measured values were interpolated or scaled from other doses, and the other elements and quantities are unchecked at this one. No measured shift was compared for W. No measured shift was compared for Yb.", "limits": "There is no silicon channel, gate metal or fixed charge, and the layer was put at the interface by hand. The potentials have no explicit long-range electrostatics. PET-MAD's energies favour large dipoles more than r²SCAN's do, so it probably exaggerates differences between layers. The slab's free faces can set its gap. The melt's height is fixed by an assumed volume for each oxide, which the added thickness mostly repeats.", "note": "This is one small glass. Its step scatters from glass to glass by 0.6 to 1.2 V, depending on the layer, so only the mean of many is a prediction. A state's shares are of its weight inside VASP's PAW spheres, and another division would give other shares.", "zero_of_the_shifts": "The blank only adds HfO₂ to HfO₂, which should shift nothing, yet its vacuum step lies 0.41 ± 0.05 V from that of the stack with no layer, for an unknown cause. So the zero of these shifts is unsure by about that much, and those from the blank were mostly more negative than the measured ones. This layer's mean shift is negative from the blank and positive from the stack with no layer, so the calculation doesn't show which way it moves a threshold.", "threshold_shift_of_all_cells_V": {"mean": -0.281, "standard_error": 0.092, "cells": 128, "mean_from_the_stack_with_no_layer": 0.129}, "r2SCAN": {"vacuum_step_hafnia_less_silica_eV": -1.704, "slab_gap_eV": 1.685, "highest_filled_state_shares": {"Si": 0.01, "O": 0.99, "Hf": 0.0, "W": 0.0, "Yb": 0.0}, "lowest_empty_state_shares": {"Si": 0.0, "O": 0.21, "Hf": 0.07, "W": 0.69, "Yb": 0.03}, "threshold_shift_V": -0.05, "largest_force_left_eV_per_angstrom": 0.356, "dopants": {"W": {"effective_coordination_number": 4.56, "oxygen_bond_angstrom": 1.838, "share_of_its_oxygens_on_Si": 0.21, "share_of_its_oxygens_on_Hf": 0.43}, "Yb": {"effective_coordination_number": 5.14, "oxygen_bond_angstrom": 2.18, "share_of_its_oxygens_on_Si": 0.41, "share_of_its_oxygens_on_Hf": 0.33}}, "Si_O_Si_bridges": 40, "oxygens_on_one_Si": 16, "O_O_bonds": 0}, "structure_from_the_learned_potentials": {"cell_angstrom": [10.5, 10.5, 32.0], "elements": "Si O O O O O O O O O Si O Si O O Si Si Si O O O O Si O O O O O Si O O Si O O O Si Si O O O O O O O O Si O Si O O Si Si Si O Si Si Si Si O O Si O O Si O O O Si O O Si O O O Hf Hf Hf O O Hf Hf O O O O Hf O O O Hf O O Hf O O O Hf O O Hf Hf Hf O Hf O O O O Hf O Hf O O O Hf Hf O O O O Hf O Hf O Hf O O O O Hf O O O O O O O Hf O O O O Hf Hf O W O O Yb O O O Yb W O O O W O O Yb W Yb O O O W O Yb O O W O O Yb O O O O O O O O", "tags": "101111111000101100001001001001001111110001001000101111111000110011000111211211111111222211121212121221211221222221112122212122121222112111211222111111111111111111111111111111111111111", "positions_angstrom": [[6.45, 4.399, 11.962], [1.604, 3.578, 8.824], [9.239, 1.214, 10.108], [1.512, 2.642, 11.146], [8.018, 4.525, 11.662], [10.475, 9.185, 10.339], [8.685, 9.768, 12.448], [5.7, 4.701, 10.559], [8.117, 9.675, 10.01], [5.848, 6.997, 9.187], [1.526, 3.075, 7.291], [8.261, 9.441, 5.56], [9.396, 10.257, 11.046], [1.726, 1.472, 7.226], [7.404, 7.64, 13.346], [2.437, 6.814, 11.233], [8.939, 3.014, 6.206], [4.393, 4.19, 7.233], [9.164, 0.213, 7.683], [5.529, 4.785, 6.175], [2.279, 0.038, 10.13], [5.599, 0.946, 6.389], [9.341, 0.075, 6.066], [7.597, 8.179, 17.618], [7.541, 5.536, 7.745], [2.897, 3.779, 6.628], [6.078, 5.353, 13.209], [0.413, 10.182, 5.804], [8.28, 0.438, 9.004], [2.937, 9.683, 15.026], [4.138, 5.215, 8.466], [7.196, 8.347, 6.192], [0.239, 0.475, 11.976], [8.193, 9.563, 15.066], [0.129, 9.588, 18.873], [1.136, 9.403, 17.628], [1.36, 9.154, 9.614], [2.235, 7.679, 12.615], [1.435, 9.415, 8.044], [3.192, 10.084, 6.156], [8.231, 4.339, 5.503], [1.738, 7.954, 17.257], [5.116, 2.912, 7.929], [6.744, 0.899, 8.719], [8.42, 6.547, 9.911], [7.1, 5.345, 6.185], [7.702, 2.66, 7.23], [7.386, 6.855, 8.688], [4.503, 9.34, 10.978], [7.171, 6.848, 5.505], [1.144, 3.992, 10.312], [4.873, 5.853, 9.779], [1.619, 1.068, 11.485], [0.273, 4.205, 16.767], [4.114, 10.453, 9.944], [9.078, 5.426, 10.869], [8.519, 8.788, 13.692], [1.708, 10.411, 6.787], [7.702, 8.119, 7.722], [9.097, 1.572, 5.415], [6.177, 6.785, 13.995], [1.811, 5.294, 11.045], [4.488, 10.1, 8.385], [6.295, 1.896, 7.527], [2.024, 7.735, 9.941], [2.826, 0.73, 12.493], [5.653, 8.899, 6.21], [4.717, 10.113, 6.776], [10.487, 3.394, 6.717], [10.085, 4.407, 10.144], [2.986, 0.41, 16.069], [4.001, 6.521, 10.946], [4.739, 5.885, 26.585], [1.23, 5.999, 22.864], [5.24, 6.047, 21.079], [6.178, 9.388, 25.058], [2.471, 4.027, 22.443], [6.374, 0.655, 21.026], [1.063, 6.16, 14.95], [5.161, 9.379, 21.26], [2.604, 7.622, 22.435], [6.47, 5.91, 22.866], [6.477, 2.366, 22.922], [3.741, 2.324, 22.907], [2.298, 5.887, 26.534], [0.928, 2.387, 25.053], [9.99, 9.387, 26.585], [5.063, 0.638, 24.767], [3.694, 5.674, 22.341], [7.807, 0.612, 22.468], [7.949, 5.292, 17.866], [10.312, 7.637, 24.77], [0.969, 6.015, 17.304], [5.064, 7.636, 24.772], [9.447, 1.848, 16.808], [10.314, 4.138, 24.769], [10.43, 9.4, 21.072], [2.298, 2.388, 26.526], [2.208, 1.702, 15.611], [8.844, 4.136, 26.162], [6.181, 2.387, 25.063], [7.706, 4.094, 22.371], [9.99, 5.887, 26.585], [7.884, 7.616, 22.403], [6.466, 9.384, 22.903], [5.064, 4.136, 24.771], [2.339, 0.635, 24.571], [8.975, 9.406, 22.59], [0.929, 5.888, 25.059], [2.298, 9.391, 26.532], [3.591, 4.135, 26.159], [7.549, 2.39, 26.541], [7.592, 4.133, 24.578], [7.218, 0.75, 17.892], [5.062, 2.316, 21.334], [0.044, 6.099, 21.052], [7.591, 0.642, 24.578], [1.108, 2.264, 22.871], [7.59, 7.637, 24.577], [4.739, 9.386, 26.582], [3.592, 0.635, 26.157], [3.996, 7.711, 20.917], [6.178, 5.886, 25.061], [6.12, 4.094, 21.054], [3.593, 7.635, 26.16], [7.548, 9.39, 26.532], [2.99, 5.712, 16.881], [2.341, 4.139, 24.573], [1.184, 9.402, 22.836], [8.843, 7.636, 26.161], [9.992, 2.386, 26.582], [10.312, 0.636, 24.767], [9.269, 7.715, 20.818], [3.26, 3.291, 20.705], [4.739, 2.384, 26.585], [3.802, 0.582, 20.879], [4.955, 2.002, 19.066], [2.574, 0.574, 22.539], [7.549, 5.888, 26.534], [6.494, 7.691, 20.944], [8.937, 5.742, 22.313], [2.341, 7.637, 24.576], [0.928, 9.387, 25.057], [8.844, 0.636, 26.162], [5.34, 4.014, 16.728], [4.598, 1.843, 12.44], [9.9, 6.138, 12.106], [8.73, 5.602, 14.957], [1.309, 8.297, 14.785], [6.189, 2.825, 12.257], [6.558, 6.569, 15.607], [9.788, 7.062, 16.744], [3.993, 9.186, 13.008], [10.319, 2.346, 21.274], [9.254, 0.735, 20.927], [1.284, 7.739, 20.902], [10.476, 3.964, 13.773], [5.501, 0.593, 18.122], [0.35, 2.429, 19.434], [4.83, 7.586, 13.954], [8.862, 10.215, 16.88], [7.994, 6.689, 16.784], [9.398, 3.519, 18.274], [5.168, 9.631, 19.032], [0.369, 9.773, 16.221], [0.244, 5.567, 19.098], [4.063, 4.556, 17.732], [2.394, 0.03, 17.663], [2.441, 1.735, 19.376], [5.144, 0.556, 13.52], [4.432, 1.451, 10.525], [10.124, 5.704, 13.903], [9.914, 7.911, 13.951], [4.713, 5.434, 19.194], [0.368, 2.592, 15.458], [3.716, 3.081, 13.217], [0.7, 4.089, 21.369], [8.863, 3.484, 20.563], [4.588, 0.641, 16.532], [1.212, 0.756, 20.978], [9.033, 2.421, 22.73], [2.883, 3.237, 17.959], [3.753, 9.38, 22.768]]}, "structure_after_r2SCAN": {"cell_angstrom": [10.5, 10.5, 32.0], "elements": "Si O O O O O O O O O Si O Si O O Si Si Si O O O O Si O O O O O Si O O Si O O O Si Si O O O O O O O O Si O Si O O Si Si Si O Si Si Si Si O O Si O O Si O O O Si O O Si O O O Hf Hf Hf O O Hf Hf O O O O Hf O O O Hf O O Hf O O O Hf O O Hf Hf Hf O Hf O O O O Hf O Hf O O O Hf Hf O O O O Hf O Hf O Hf O O O O Hf O O O O O O O Hf O O O O Hf Hf O W O O Yb O O O Yb W O O O W O O Yb W Yb O O O W O Yb O O W O O Yb O O O O O O O O", "tags": "101111111000101100001001001001001111110001001000101111111000110011000111211211111111222211121212121221211221222221112122212122121222112111211222111111111111111111111111111111111111111", "positions_angstrom": [[6.428, 4.249, 11.882], [1.604, 3.578, 8.824], [9.244, 1.156, 10.145], [1.48, 2.554, 11.123], [8.004, 4.444, 11.64], [10.485, 9.117, 10.347], [8.731, 9.535, 12.434], [5.732, 4.64, 10.478], [8.113, 9.636, 9.983], [5.848, 6.997, 9.187], [1.526, 3.075, 7.291], [8.261, 9.441, 5.56], [9.377, 10.159, 11.044], [1.726, 1.472, 7.226], [7.392, 7.329, 13.188], [2.427, 6.709, 11.148], [8.939, 3.014, 6.206], [4.393, 4.19, 7.233], [9.164, 0.213, 7.683], [5.529, 4.785, 6.175], [2.248, -0.026, 10.136], [5.599, 0.946, 6.389], [9.341, 0.075, 6.066], [7.741, 7.708, 17.553], [7.541, 5.536, 7.745], [2.897, 3.779, 6.628], [5.976, 5.127, 13.148], [0.413, 10.182, 5.804], [8.28, 0.438, 9.004], [2.891, 9.292, 14.792], [4.138, 5.215, 8.466], [7.196, 8.347, 6.192], [0.216, 0.408, 12.019], [8.133, 9.132, 14.993], [0.135, 8.905, 18.581], [1.162, 8.783, 17.342], [1.355, 9.086, 9.594], [2.236, 7.564, 12.526], [1.435, 9.415, 8.044], [3.192, 10.084, 6.156], [8.231, 4.339, 5.503], [1.795, 7.36, 16.937], [5.116, 2.912, 7.929], [6.744, 0.899, 8.719], [8.416, 6.498, 9.898], [7.1, 5.345, 6.185], [7.702, 2.66, 7.23], [7.386, 6.855, 8.688], [4.494, 9.302, 10.919], [7.171, 6.848, 5.505], [1.101, 3.906, 10.297], [4.899, 5.822, 9.758], [1.595, 0.981, 11.475], [0.234, 3.658, 16.36], [4.085, 10.436, 9.921], [9.044, 5.312, 10.781], [8.52, 8.445, 13.59], [1.708, 10.411, 6.787], [7.702, 8.119, 7.722], [9.097, 1.572, 5.415], [6.15, 6.551, 13.92], [1.778, 5.208, 11.006], [4.488, 10.1, 8.385], [6.295, 1.896, 7.527], [2.018, 7.655, 9.874], [2.807, 0.647, 12.482], [5.653, 8.899, 6.21], [4.717, 10.113, 6.776], [10.487, 3.394, 6.717], [10.037, 4.284, 10.052], [2.933, -0.018, 15.855], [4.0, 6.444, 10.927], [4.707, 5.064, 26.174], [1.19, 5.205, 22.474], [5.197, 5.247, 20.708], [6.146, 8.567, 24.648], [2.426, 3.249, 22.068], [6.329, -0.144, 20.657], [1.034, 5.691, 14.695], [5.108, 8.578, 20.846], [2.577, 6.818, 22.029], [6.43, 5.11, 22.482], [6.44, 1.551, 22.541], [3.683, 1.516, 22.541], [2.265, 5.066, 26.123], [0.895, 1.566, 24.643], [9.958, 8.566, 26.174], [5.031, -0.183, 24.357], [3.644, 4.898, 21.964], [7.758, -0.202, 22.075], [7.922, 4.759, 17.687], [10.28, 6.816, 24.36], [1.006, 5.388, 16.97], [5.032, 6.815, 24.361], [9.44, 1.322, 16.505], [10.281, 3.317, 24.358], [10.389, 8.596, 20.711], [2.265, 1.566, 26.116], [2.115, 1.252, 15.42], [8.811, 3.314, 25.752], [6.148, 1.566, 24.653], [7.662, 3.296, 21.979], [9.958, 5.065, 26.174], [7.836, 6.809, 21.999], [6.415, 8.573, 22.498], [5.031, 3.314, 24.36], [2.307, -0.187, 24.161], [8.917, 8.595, 22.195], [0.896, 5.067, 24.648], [2.265, 8.569, 26.121], [3.559, 3.313, 25.749], [7.516, 1.568, 26.13], [7.559, 3.311, 24.167], [7.223, 0.208, 17.655], [5.02, 1.521, 20.999], [0.007, 5.304, 20.679], [7.559, -0.179, 24.168], [1.062, 1.46, 22.496], [7.558, 6.815, 24.166], [4.706, 8.565, 26.172], [3.559, -0.186, 25.746], [3.962, 6.911, 20.525], [6.145, 5.064, 24.65], [6.055, 3.296, 20.716], [3.56, 6.814, 25.75], [7.516, 8.569, 26.121], [3.001, 5.072, 16.521], [2.309, 3.317, 24.162], [1.141, 8.603, 22.441], [8.81, 6.815, 25.75], [9.959, 1.564, 26.172], [10.28, -0.185, 24.356], [9.245, 6.917, 20.447], [3.24, 2.558, 20.375], [4.706, 1.563, 26.175], [3.758, -0.182, 20.505], [4.926, 1.308, 18.806], [2.531, -0.225, 22.141], [7.516, 5.067, 26.123], [6.447, 6.88, 20.563], [8.879, 4.942, 21.908], [2.308, 6.815, 24.166], [0.896, 8.566, 24.646], [8.812, -0.185, 25.751], [5.383, 3.336, 16.276], [4.562, 1.743, 12.43], [9.938, 5.973, 11.985], [8.612, 5.257, 14.791], [1.353, 7.832, 14.536], [6.181, 2.669, 12.141], [6.511, 6.288, 15.526], [9.838, 6.492, 16.621], [4.058, 9.034, 12.934], [10.269, 1.552, 20.898], [9.212, -0.072, 20.561], [1.248, 6.937, 20.522], [10.302, 3.57, 13.475], [5.5, -0.063, 17.823], [0.299, 1.697, 19.054], [4.845, 7.428, 13.89], [8.917, 9.709, 16.76], [8.018, 6.209, 16.65], [9.423, 2.968, 17.939], [5.142, 8.914, 18.654], [0.382, 9.249, 15.986], [0.278, 4.799, 18.748], [4.113, 3.886, 17.307], [2.385, -0.54, 17.413], [2.408, 1.075, 19.038], [5.143, 0.426, 13.483], [4.362, 1.437, 10.496], [10.031, 5.315, 13.723], [9.886, 7.546, 13.87], [4.774, 4.704, 18.802], [0.265, 2.042, 15.045], [3.74, 3.022, 13.236], [0.658, 3.299, 21.025], [8.806, 2.722, 20.2], [4.547, 0.169, 16.266], [1.168, 0.003, 20.6], [8.97, 1.622, 22.353], [2.945, 2.571, 17.643], [3.701, 8.583, 22.348]]}, "run_times": ["melt and quench of 2 cells with the learned potential PET-MAD, 64 runs (183 atoms): 2,363 to 5,221 s each on 4 vCPUs (AMD EPYC, Intel Xeon).", "r²SCAN relaxation in VASP, 128 runs (183 atoms): 1,918 to 6,652 s each on 16 vCPUs (AMD EPYC, Intel Xeon).", "HSE06 single point in VASP, 4 runs (183 atoms): 1,917 to 3,871 s each on 16 vCPUs (AMD EPYC)."]}